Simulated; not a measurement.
{"formula": "CaLa2RuC4", "space_group": "C2/m", "property": "electric field gradients and quadrupole couplings", "method": {"name": "r²SCAN", "program": "dft", "known_error": "In our tests on 74 crystals, 83 quadrupole couplings of various elements lay typically 10% from the measured ones, and within 25% four times in five, though small ones can be far off."}, "notes": ["The gradients are for atoms at rest. Vzz is the tensor's principal value of largest size. A coupling is the size of eQVzz/h, for the isotope's tabulated quadrupole moment Q (Stone, IAEA, INDC(NDS)-0833, 2021). A site's number counts its element's sites in the structure's order."], "caution": "Some of these results are doubtful; see the notes after them.", "values": {"sites": {"Ca": {"Vzz_1e21_V_per_m2": 8.06, "asymmetry": 0.23, "isotope": "43Ca", "quadrupole_coupling_size_MHz": 7.95, "highest_NQR_line_MHz": 1.7}, "La": {"Vzz_1e21_V_per_m2": -12.3, "asymmetry": 0.07, "Vzz_axis": "at 37° to its shortest bond (to C)", "isotope": "139La", "quadrupole_coupling_size_MHz": 61.3, "highest_NQR_line_MHz": 13.1}, "Ru": {"Vzz_1e21_V_per_m2": -23.6, "asymmetry": 0.16, "isotope": "101Ru", "quadrupole_coupling_size_MHz": 262, "highest_NQR_line_MHz": 78.3}, "C1": {"Vzz_1e21_V_per_m2": -3.92, "asymmetry": 0.17}, "C2": {"Vzz_1e21_V_per_m2": -5.0, "asymmetry": 0.03}}}, "structure": {"cell": {"a": 16.809, "b": 3.681, "c": 4.418, "beta": 97.4}, "sites": [["Ca", "2a", 0, 0, 0], ["La", "4i", 0.1709, 0, 0.719], ["Ru", "2d", 0, 0.5, 0.5], ["C", "4i", 0.3263, 0, 0.7715], ["C", "4i", 0.3999, 0, 0.6959]], "relaxed_in": "r²SCAN", "starting_structure": "a calculated one from the Open Quantum Materials Database"}, "ground_state": {"method": "r²SCAN", "program": "dft", "energy_above_hull_meV_per_atom": 76, "magnetic_order": "none"}, "notes_on_the_results": {"notes": ["At Ca, Ru, C1 and C2, a coarser mesh of k-points may change the gradient by up to a quarter, or by 0.04 × 10²¹ V/m² where it is small."]}, "run_times": {"this_property": ["r²SCAN single point with electric field gradients, 2 runs (8 atoms): 13 s (1,620 k-points) and 30 s (3,250 k-points) on 16 vCPUs (AMD EPYC)."]}}